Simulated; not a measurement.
{"step": "Ti(N(CH3)2)2Cl2* → Ti(CH3NCH2)(N(CH3)2)Cl2* + H*", "covered_by": "CH3*, 10 in the cell, or 7.3 a nm²", "face": "C54-TiSi₂(111)", "about": "Part of a network of reactions for the thermal atomic layer deposition of TiSi2 on itself. The slab was cut from the crystal at rev-vdW-DF2's lattice (a = 4.805, b = 8.267, c = 8.541 Å), and is 6.9 Å thick, with its lowest 42% of atoms held and Si outermost. In rev-vdW-DF2 it had the lowest surface energy of 26 endings of 9 low-index faces that aren't polar, each in its smallest cell, at chemical potentials midway between those of the film's equilibria with its two neighbouring solids. In rev-vdW-DF2's tests of this slab with Cl, CO and an adatom, a finer k-mesh than the energies' moved an energy of adsorption by up to 0.01 eV (1.1%), a wider cell (where the site was the same) by 0.006 eV (0.5%), and more held layers by 0.04 eV (3.5%), where the percentages are of those energies' mean size. The film is taken to be this form of the crystal, though it may grow in another, or be amorphous.", "method": "Plane-wave PAW DFT in our DFT code. rev-vdW-DF2 made the structures and vibrations, from starts that learned potentials proposed, and r²SCAN+rVV10, optB88-vdW and RPBE are single points on those structures. optB88-vdW is close kin to rev-vdW-DF2, so their agreement shows little. RPBE has no dispersion, so it binds large fragments too weakly, to the slab and to each other. A star marks what is adsorbed. Energies are electronic, with no zero-point energy unless they say so. PET-MAD ran with D3 dispersion. The slab is Ti24Si48, with its lowest 30 atoms held, in a cell of 1.36 nm² by 27.5 Å, with a dipole correction. Its k-mesh is 2×2 shifted for structures and 3×3 for energies, which are extrapolated from a Gaussian smearing of 0.2 eV. Each energy had a search for lower electronic states. rev-vdW-DF2's also tested for a magnet, and the other methods have spin only where it found one. In a bond or a structure the slab's atoms are marked (s) and the layer's (l), and z is from the slab's highest atom under the layer alone. Atoms count as bonded within 1.22 times the sum of their covalent radii plus 0.1 Å, and hollows of different stacking aren't told apart. Wavenumbers are with the slab held still, so by the reduced mass the stretch of a bond to one of its atoms is too low, by up to about half where that atom is much the lighter. The layer is held still too, so the stretch of a heavy atom's bond to one of its light atoms can be several times too low. The layer's copies are spectators, and whatever the equation names is added to them. Every structure has that same count, which stay whole on the slab but are arranged anew, and its energy is taken against the layer alone, as its own search arranged it, which needn't be the lowest way. What is added can squeeze the spectators into the rest of a small cell, which can cost more than on a wide face at this coverage. Only a metal atom that is added, bare or in a complex, may bond to spectators, and not if one of its ligands is their like. Any other bond to one counts as another species, and so as another step. Whether such a layer would form, or last at a process's temperature, isn't tested here. Each reactant and product is at its lowest found, in a cell of its own with the whole layer. But Ti(N(CH3)2)2Cl2* was sought by landing the free molecule, so a lower form may lie behind a barrier. A path may pass through such a form, and the values still count from the given one.", "the_layer_alone_in_rev-vdW-DF2": {"copies_by_their_bonds": {"C to 1 Si": 7, "C to 1 Si and 1 Ti; H to 1 Ti": 3}, "it_rebuilds_the_face": "It moves atoms of the slab by up to about 1.5 Å."}, "search": "The learned potential PET-MAD began 18 scans and 40 guesses with the bonds half made, tried tops in 80 further arrangements of the spectators, and refined the lowest. DFT tried 3 of its lowest paths, and a lower one may exist. Moves between sites, of the spectators too, are taken to be faster than the step.", "known_errors": ["Against 15 barriers of small molecules on Ru, Rh, Ir and NiAl, derived from measurements (three are those of functionals that match molecular beams, one of them RPBE), the mean absolute error was 0.41 eV (46% of the mean size) in rev-vdW-DF2, 0.50 (55%) in r²SCAN+rVV10, 0.35 (39%) in optB88-vdW and 0.16 (18%) in RPBE. On average rev-vdW-DF2 put the 7 from the gas 0.56 eV (77%) too low, the 5 splittings on the surface 0.29 eV (31%) too low and the 3 recombinations 0.28 eV (22%) too high. In rev-vdW-DF2, 29 differences between them of over 0.2 eV (0.87 on average) were 58% off, and 86% had the right sign. So rev-vdW-DF2 missed our pass mark (0.2 eV and 25%, with differences under 50% off and 85% right in sign). RPBE met it. Trends between faces are barely tested. No measured case had a halogen, a precursor or a large ligand, or was on Mo or a silicide.", "In all 26 whole reactions that were checked against tabulated enthalpies (of metal halides, carbonyls and RuO₄), all four methods put the way from the gaseous precursor to the film too far uphill, by a mean 1.6 to 1.9 eV a molecule (47% to 57% of the mean size). Their spread doesn't show this error, and how it's shared among the steps is unknown.", "That check is of clean faces. Among spectators only two values were checked, water's binding among O on Ru and CO's barrier to burning among O on Rh (with 0.44 of a layer, against the measured 0.5), and the mean absolute error was 0.18 eV (20% of the mean size) in rev-vdW-DF2, 0.33 (37%) in r²SCAN+rVV10, 0.18 (21%) in optB88-vdW and 0.27 (30%) in RPBE. These are too few for a pass.", "A lower arrangement may exist. A fragment that is no step's reactant has seldom had such a start.", "Of 161 random states and tops on covered faces, a search twice as long from another seed found one lower by over 0.1 eV for 29 (18%), by 1.12 eV at most, and only a higher one for 25. It found one for 1 of the 2 that had none.", "In 14 random cases with no spin in the narrower cells, VASP's r²SCAN+rVV10 gave the saddles' heights over their two ends within 0.008 eV of this program's on average (1.0% of their mean size), and 0.04 eV at worst."], "outcome": "The top is a saddle that was converged on DFT's forces, with a negative curvature along its mode. DFT relaxations from its two sides gave the structures before and after it. Those could stop at 0.05 eV/Å, so either may be a shelf and no true minimum.", "top_above_the_reactants_eV": {"covered": {"r²SCAN+rVV10": 1.64, "optB88-vdW": 1.48, "RPBE": 2.17}, "clean": {"rev-vdW-DF2": 1.23, "r²SCAN+rVV10": 1.31, "optB88-vdW": 1.37, "RPBE": 1.34}}, "top_above_the_free_molecule_eV": {"covered": {"rev-vdW-DF2": 1.11, "r²SCAN+rVV10": 1.18, "optB88-vdW": 0.92, "RPBE": 2.5, "range": "1.58 eV, 111% of their mean size (0.26 eV without RPBE)", "signs": "agree"}, "clean": {"rev-vdW-DF2": -0.5, "r²SCAN+rVV10": -0.54, "optB88-vdW": -0.46, "RPBE": 1.51}}, "rise_of_the_top_from_the_clean_face_eV": {"rev-vdW-DF2": 1.61, "r²SCAN+rVV10": 1.72, "optB88-vdW": 1.38, "RPBE": 0.99, "range": "0.73 eV, 51% of their mean size (0.34 eV without RPBE)", "signs": "agree"}, "rates": {"about": "By transition-state theory, at kT/h over the highest in free energy of the top and the two sides, with no tunnelling, diffusion or count of equivalent paths. Where two fragments meet, a constant is per site, and is to be multiplied by both coverages. The adsorbate's atoms vibrate harmonically on a rigid slab, with imaginary modes and those under 50 cm⁻¹ raised to that, which understates the entropy of what is loosely bound. They leave out the layer's own vibrations and the entropy of its arrangements. The products apart have no energy here, so no rise to them is counted.", "°C": [200, 300, 400], "forward": {"rev-vdW-DF2_zero_point_change_to_the_top_eV": -0.18, "rev-vdW-DF2_prefactor_over_the_top_at_300_°C_per_s": "1.1e+12", "log10_rate_constant_per_s": {"rev-vdW-DF2": [-2.0, 0.5, 2.3], "r²SCAN+rVV10": [-3.5, -0.8, 1.2], "optB88-vdW": [-1.8, 0.6, 2.4], "RPBE": [-9.2, -5.5, -2.8], "range": [7.4, 6.1, 5.2], "range_without_RPBE": [1.7, 1.4, 1.2]}}, "from_the_gas": {"about": "Of an ideal gas that is trapped at every collision, and then either leaves or takes this step, on 15 sites a nm². It assumes a free way to where the path begins, which may be a ready hole in the layer, so the real chance may be orders of magnitude lower.", "collisions_per_site_and_s_at_10_Pa": [5600.0, 5100.0, 4700.0], "log10_chance_per_collision_if_the_way_in_is_free": {"rev-vdW-DF2": [-16.4, -14.4, -13.0], "r²SCAN+rVV10": [-17.2, -15.1, -13.5], "optB88-vdW": [-14.4, -12.8, -11.6], "RPBE": [-31.3, -26.7, -23.4], "range": [16.9, 13.9, 11.8], "range_without_RPBE": [2.8, 2.3, 1.9]}}}, "in_rev-vdW-DF2": {"apart": {"Ti(N(CH3)2)2Cl2*": "it lies clear of the slab"}, "along_the_path": {"before": {"eV_against_the_top_on_the_structures_mesh": -1.47, "parting_C16–H19_Å": 1.11, "bonded": "it lies clear of the slab"}, "top": {"eV_against_the_top_on_the_structures_mesh": 0.0, "parting_C16–H19_Å": 1.71, "bonded": "H to 1 Si"}, "after": {"eV_against_the_top_on_the_structures_mesh": -0.58, "parting_C16–H19_Å": 4.05, "bonded": "H to 1 Si and 1 Ti"}}, "at_the_top": {"bonds_to_the_slab_Å": {"H19–Si(s)": [1.75]}, "own_bonds_Å": {"Ti1–N6": 1.88, "C2–N6": 1.45, "N6–C7": 1.46, "Ti1–N15": 1.94, "C11–N15": 1.47, "N15–C16": 1.36, "Ti1–Cl20": 2.26, "Ti1–Cl21": 2.25}, "bader_charge_e": -0.38, "bader_charges_e": {"Ti1": 1.89, "C2": 0.35, "N6": -1.09, "C7": 0.33, "C11": 0.29, "N15": -1.17, "C16": 0.4, "Cl20": -0.63, "Cl21": -0.61}, "work_function_eV": {"the_layer_alone": 3.74, "with_it": 3.8}, "wavenumbers_cm-1": "966i 26 32 37 56 63 65 74 89 109 121 124 137 184 188 203 223 232 250 299 313 336 387 403 442 503 568 585 870 883 938 939 1039 1050 1054 1084 1100 1144 1200 1217 1241 1284 1388 1398 1413 1414 1417 1423 1432 1438 1457 1462 2881 2888 2916 2919 2935 2974 2981 2988 2995 3015 3142", "to_the_nearest_spectators_Å": ["H17–H(l) 1.97", "H12–H(l) 2.10", "H18–H(l) 2.12"], "structure_Å": "Ti1 0.00 0.00 4.32; C2 -0.54 2.82 5.30; H3 -1.05 2.92 4.34; H4 -1.26 3.08 6.11; H5 0.28 3.57 5.34; N6 -0.02 1.48 5.47; C7 0.70 1.29 6.72; H8 1.07 0.25 6.80; H9 1.57 1.96 6.78; H10 0.04 1.47 7.59; C11 -2.46 0.45 3.26; H12 -3.05 1.37 3.08; H13 -2.94 -0.40 2.75; H14 -2.49 0.25 4.34; N15 -1.07 0.63 2.83; C16 -0.81 1.22 1.63; H17 0.22 1.53 1.48; H18 -1.57 1.87 1.19; H19 -0.79 0.29 0.19; Cl20 -0.85 -1.81 5.37; Cl21 2.15 -0.35 3.79; Si(s) -0.86 -1.33 -0.47; H(l) 2.18 1.30 1.56; H(l) -3.41 2.89 1.69; H(l) -3.27 0.70 0.71"}}, "notes": ["Ti(N(CH3)2)2Cl2* is bound differently on the clean face (Ti to 2 Si and 1 Ti; N to 1 Si (×2)), so the two faces' values are of unlike states.", "The two faces' tops are bound in unlike ways, so their difference includes a change of path.", "In RPBE the reactant lies above the free molecule at this structure, so barriers and rates from that state mean little there."], "doubts": ["Some of these results are doubtful; see the notes after them."], "notes_on_the_results": {"doubts": ["Ti(N(CH3)2)2Cl2*, with the layer, moves an atom of the slab by about 1.52 Å, so it doesn't simply lie on the face as that was cut.", "In rev-vdW-DF2 1 of 6 starts of Ti(N(CH3)2)2Cl2* didn't stay as they were. The lowest of those moved an atom of the surface by 2.1 Å, 0.06 eV below the given state, which may be short-lived.", "The top, with the layer, moves an atom of the slab by about 1.57 Å, so it doesn't simply lie on the face as that was cut.", "The top is taken against the reactant's rearranged layer too."]}, "run_times": ["a search for a fragment's layers with the learned potential PET-MAD (168 atoms): 6,295 s on 16 vCPUs (AMD EPYC).", "anneals by molecular dynamics, and relaxations with a learned potential, and not DFT (112 atoms): 101 s on one shared H100.", "relaxations with a learned potential, and not DFT (112 atoms): 1 s on one shared H100.", "rev-vdW-DF2 relaxation of a slab in our DFT code, 5 runs (112 atoms): 136 to 472 s each on 16 vCPUs (AMD EPYC, Intel Xeon).", "rev-vdW-DF2 single point on a slab in our DFT code, with a search for lower electronic states, 5 runs (112 atoms): 37 to 369 s each on 16 vCPUs (AMD EPYC, Intel Xeon).", "a search for a fragment's poses with the learned potential PET-MAD (93 atoms): 564 s on 16 vCPUs (AMD EPYC).", "a search for a step's saddles with the learned potential PET-MAD, 2 runs (93 to 133 atoms): 1,083 to 4,020 s each on 16 vCPUs (AMD EPYC).", "a search for a fragment's poses among spectators with the learned potential PET-MAD (133 atoms): 3,120 s on 16 vCPUs (AMD EPYC).", "rev-vdW-DF2 search for a saddle and its ends in our DFT code, with the learned potential PET-MAD choosing the steps (133 atoms): 2,612 s on 16 vCPUs (AMD EPYC).", "r²SCAN+rVV10 single point on a slab in our DFT code, with a search for lower electronic states, 3 runs (112 to 133 atoms): 240 to 249 s each on 16 vCPUs (AMD EPYC, Intel Xeon).", "optB88-vdW single point on a slab in our DFT code, with a search for lower electronic states, 3 runs (112 to 133 atoms): 47 to 177 s each on 16 vCPUs (AMD EPYC, Intel Xeon).", "RPBE single point on a slab in our DFT code, with a search for lower electronic states, 3 runs (112 to 133 atoms): 35 to 50 s each on 16 vCPUs (AMD EPYC, Intel Xeon).", "rev-vdW-DF2 single point on a slab in our DFT code, with a search for lower electronic states (133 atoms): 228 s on 32 vCPUs (Intel Xeon).", "rev-vdW-DF2 force constants of an adsorbate by finite differences in our DFT code, 4 runs (133 atoms): 730 to 1,122 s each on 16 vCPUs (AMD EPYC)."]}